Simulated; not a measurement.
{"formula": "AgGa(SO4)2", "space_group": "C2/m", "property": "lattice thermal conductivity", "of": {"temperature_K": 300}, "method": {"name": "harmonic phonons by finite displacements in r²SCAN", "program": "Our DFT code for the forces and phonopy 4.13 for the interpolation, with our own scripts for the force constants and sums", "known_error": "In our tests of r²SCAN, 11 of 136 crystals with a measured structure had an imaginary mode, and in 7 crystals whose lowest mode was at 20i to 73i cm⁻¹, VASP's lay within 9 cm⁻¹ of it."}, "notes": ["Wavevectors q are in the reciprocal axes of the conventional cell.", "The remaining notes are on the crystal's structure and ground state.", "r²SCAN puts Cu's and Ag's filled d levels too high, so such a compound's gap is typically 0.8 to 1.5 eV too narrow, and can close."], "caution": "Some of these results are doubtful; see the notes after them.", "values": {"conductivity_W_per_m_K": null}, "structure": {"cell": {"a": 7.945, "b": 5.131, "c": 7.265, "beta": 91.77}, "sites": [["Ag", "2a", 0, 0, 0], ["Ga", "2c", 0, 0, 0.5], ["S", "4i", 0.3608, 0, 0.7129], ["O", "4i", 0.2386, 0, 0.5553], ["O", "4i", 0.2874, 0, 0.8919], ["O", "8j", 0.0291, 0.2645, 0.3056]], "relaxed_in": "r²SCAN", "starting_structure": "a calculated one from the Materials Project"}, "ground_state": {"method": "r²SCAN", "program": "our DFT code", "energy_above_hull_meV_per_atom": 0, "magnetic_order": "none"}, "notes_on_the_results": {"notes": ["No conductivity was calculated, since the Boltzmann equation needs every phonon to be real.", "There are imaginary modes at 3 of the 7 wavevectors that were calculated. The lowest calculated mode is 24i cm⁻¹ at q = (2/3, 0, −1/3). It has 56% of its kinetic energy on O and 41% on Ag. O moves furthest. So the crystal would probably distort at 0 K, unless zero-point motion prevents it. Heat can make such a structure stable, which harmonic phonons can't show."]}, "run_times": {"this_property": ["Our DFT code, r²SCAN single point, 28 runs (12 atoms): from 11 s to 20 s (both of those: 128 k-points) on 4 vCPUs (AMD EPYC), summing to 8.0 min.", "Our DFT code, r²SCAN single point, 98 runs: from 8 s to 16 s (both of those: 36 atoms, 24 k-points) on 16 vCPUs (AMD EPYC), summing to 20 min.", "Our DFT code, r²SCAN DFPT permittivity and Born charges with their ground state (12 atoms, 60 k-points, further k-points of its own for the field's response): 11 s on 16 vCPUs (AMD EPYC).", "phonopy, phonon spectrum and thermal properties from given force constants (12 atoms): 5 s on 4 vCPUs (AMD EPYC).", "phonopy, phonon density of states from given force constants (12 atoms): 3 s on 4 vCPUs (AMD EPYC).", "Together these used 6.0 vCPU-hours."]}}